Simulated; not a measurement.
{"formula": "TaRhIr2", "space_group": "P4/mmm", "property": "Bader charges", "method": {"name": "r²SCAN, with Bader's analysis of the density", "program": "our DFT code", "known_error": "In our tests on over 100 crystals, our DFT code's and VASP's mean charges of an element differed by 0.01 e in the median, and by about 0.3 e at most, in perchlorates, where our DFT code's match a calculation with all the electrons."}, "notes": ["A Bader charge is not an oxidation state: in a salt it's usually smaller, and in an alloy it also counts how the atoms share the space.", "Our own script averages the atoms' charges, and gives any maximum of the density on a bond between two like atoms of a non-metal or metalloid to those atoms.", "Electrons between the atoms, as in an electride, count as an atom's unless the density has a maximum there.", "The values leave out spin–orbit coupling."], "structure": {"cell": {"a": 3.896, "c": 3.869}, "sites": [["Ta", "1a", 0, 0, 0], ["Rh", "1c", 0.5, 0.5, 0], ["Ir", "2e", 0, 0.5, 0.5]], "relaxed_in": "r²SCAN", "starting_structure": "a calculated one from the Alexandria database"}, "values": {"mean_charges_e": {"Ta": 1.74, "Rh": -0.34, "Ir": -0.7}, "mean_basin_volumes_Å3": {"Ta": 11.4, "Rh": 14.3, "Ir": 16.5}}, "ground_state": {"method": "r²SCAN", "program": "our DFT code", "energy_above_hull_meV_per_atom": 0, "magnetic_order": "none"}, "run_times": {"this_property": ["Our DFT code, r²SCAN single point with Bader charges (4 atoms, 3,456 k-points): 17 s on 4 vCPUs (AMD EPYC)."]}}